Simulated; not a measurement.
{"material": "ScNi₂Ga on c-BN(110)", "family": "contacts to nitride semiconductors", "design": {"semiconductor": "c-BN", "face": "(110)", "contact": "ScNi2Ga"}, "name": "ScNi₂Ga on c-BN(110)", "semiconductor": "c-BN", "semiconductor_face": "(110)", "contact": "ScNi2Ga", "contact_structure": "relaxed from COD 1523490", "contact_space_group": "Fm-3m", "spin": "none, so any magnetic order is left out", "terminating_element": null, "segregated_element": null, "method": "Periodic cells of alternating semiconductor and contact, each with two interfaces and its own orientation of the contact, which takes the strain. The learned potential PET-MAD chose each cell's endings and arrangement. Our DFT code then relaxed all but the semiconductor's middle in r²SCAN (PAW, 480 eV). A barrier joins r²SCAN's Fermi level to the bulk's HSE06 band edges through the electrostatic potential in that middle, with spin–orbit coupling in the valence edge. It and the interface energy are means of the cell's two interfaces. The interface energy is against the bulk semiconductor and the strained contact, whose strain energy is the learned potential's, at the chemical potentials given, which are in the middle of any range that is left free, and against the pure element for any added atoms. That with no reservoir has each cell at the potentials that favour it least, of those that the two crystals allow. A relaxation has settled once its forces are under 0.12 eV/Å and the next step promises under 0.03 eV, or once they are under 0.35 eV/Å and two steps have gained under 0.03 eV.", "check_against_measurements": {"summary": "This method failed its comparison with measurements on such contacts. Against published electron barriers of 13 contacts on GaN and AlN, it was 1.16 eV off (root mean square), though studies of n-type and p-type layers differ by more than that among themselves. Within one study, the difference between two contacts was 1.00 eV off, which is worse than the 0.42 eV of predicting none. AlGaN₂, BN, most compounds and interface energies are unchecked. That comparison came before the search was made to favour stoichiometric faces, and a rerun of most of its cases was still worse than predicting none. The calculated gaps of GaN and AlN are 3.15 and 5.61 eV, against a measured 3.43 (Liu et al., MRS Proceedings) and 6.02 (Physical Review B 82, 075208, 2010). So these values are this method's, and aren't known to be a real contact's.", "properties": {}}, "notes": ["every interface is clean and at 0 K; the search lets the outer 3 to 4 Å of each crystal mix, which for a reactive metal can take up most or all of the contact, as that may be only 11 Å thick", "the search is short and can miss the lowest arrangement, and the barriers have no image lowering or band bending", "the k-mesh is shifted to leave out the zone's centre, so states at a band's very edge aren't sampled; a negative barrier means that the Fermi level lies in the band, and its size is rough", "VASP supplied the band edges' small steps from the k-mesh to the true extrema, and the spin–orbit shift", "in choosing the cells, any more or less N than a stoichiometric face has was priced at whichever end of the semiconductor's range of chemical potentials favours it least"], "electron_barrier_eV": 2.61, "hole_barrier_eV": 3.17, "hse06_band_gap_eV": 5.78, "interface_energy_J_per_m2": 2.97, "interface_energy_with_no_reservoir_J_per_m2": 3.28, "values_are": "means over the cells", "cells_without_a_result": 0, "barrier_standard_error_eV": 0.16, "barrier_standard_error_is": "from the 0.27 eV by which such a contact's cells usually scatter", "chemical_potentials_against_the_elements_eV": {"B": -1.32, "N": -1.32, "Sc": -0.76, "Ni": -0.38, "Ga": -0.76}, "cells": [{"contact_face": "(111)", "contact_strains_percent": [5.6, -6.2], "area_angstrom2": 46.2, "formula": "B80Ga9N80Ni21Sc12", "electron_barrier_eV": 2.66, "hole_barrier_eV": 3.13, "interface_energy_J_per_m2": 2.78, "rough_electron_barriers_at_the_semiconductors_upper_and_lower_faces_from_the_field_in_its_middle_eV": [2.72, 2.59], "k_mesh": [6, 4, 1], "largest_force_eV_per_angstrom": 0.321, "relaxation_settled": true, "thickest_mixed_layer_angstrom": 0.0, "contact_atoms": 42, "contact_atoms_over_3.6_angstrom_from_the_semiconductors": 27, "structure_from_the_learned_potential": {"lattice_angstrom": [[2.555, 3.613, 0.0], [-7.665, 7.227, 0.0], [1.781, -1.779, 34.062]], "species": ["Ni", "Ni", "Ni", "Ga", "Ga", "Ga", "Ni", "Ni", "Ni", "Sc", "Sc", "Sc", "Ni", "N", "N", "N", "N", "B", "N", "B", "B", "B", "B", "N", "N", "N", "N", "N", "B", "B", "B", "B", "B", "N", "N", "N", "B", "N", "B", "N", "B", "B", "B", "N", "B", "N", "N", "N", "B", "N", "B", "B", "B", "N", "N", "B", "B", "N", "N", "N", "B", "B", "B", "N", "N", "N", "N", "N", "B", "B", "B", "B", "B", "N", "N", "N", "N", "N", "B", "B", "B", "B", "B", "N", "N", "N", "N", "N", "B", "B", "B", "B", "B", "N", "N", "N", "N", "N", "B", "B", "B", "B", "B", "N", "N", "N", "N", "N", "B", "B", "B", "B", "B", "N", "N", "N", "N", "N", "B", "B", "B", "B", "B", "N", "B", "B", "N", "N", "B", "N", "N", "B", "B", "B", "N", "N", "B", "B", "B", "N", "N", "N", "B", "B", "B", "B", "B", "B", "N", "N", "N", "N", "N", "B", "B", "N", "B", "B", "B", "N", "N", "N", "N", "B", "B", "B", "B", "B", "N", "N", "N", "N", "N", "Ni", "Ni", "Sc", "Sc", "Sc", "Ni", "Ni", "Ni", "Ga", "Ga", "Ga", "Ni", "Ni", "Ni", "Sc", "Sc", "Sc", "Ni", "Ni", "Ni", "Ga", "Ga", "Ga", "Ni", "Ni", "Ni", "Sc", "Sc", "Sc"], "cartesian_positions_angstrom": [[-2.767, 6.676, -14.381], [-4.506, 10.308, -14.371], [-1.109, 3.02, -14.281], [-4.728, 7.918, -13.539], [1.117, 4.222, -13.506], [-3.112, 4.245, -13.453], [-0.92, 5.376, -12.835], [0.776, 1.69, -12.78], [-5.152, 5.536, -12.761], [-2.772, 6.693, -11.725], [-4.865, 10.2, -11.633], [-1.201, 3.018, -11.601], [-5.174, 7.656, -11.144], [-5.112, 6.276, -9.615], [-0.032, 2.634, -9.592], [-2.518, 2.635, -9.587], [-2.549, 6.242, -9.588], [1.285, 1.844, -9.546], [-5.129, 9.912, -9.525], [-3.868, 9.088, -9.5], [-1.253, 5.547, -9.413], [-3.844, 5.576, -9.364], [-1.268, 1.936, -9.291], [-1.276, 4.483, -8.341], [-3.839, 4.487, -8.347], [-3.834, 8.098, -8.318], [1.271, 4.464, -8.306], [-6.389, 8.091, -8.321], [-0.003, 3.588, -8.294], [-2.551, 3.611, -8.296], [-2.566, 7.229, -8.286], [-5.117, 7.22, -8.294], [-7.659, 7.204, -8.282], [-2.556, 6.315, -7.032], [-0.008, 2.692, -7.026], [-2.554, 2.707, -7.025], [1.279, 1.797, -7.013], [-5.111, 6.311, -7.032], [-1.274, 5.428, -7.0], [-5.107, 9.919, -7.019], [-3.833, 9.027, -6.998], [-3.837, 5.429, -6.983], [-1.279, 1.799, -6.971], [-1.272, 4.509, -5.76], [0.004, 3.602, -5.738], [-6.388, 8.117, -5.755], [-3.829, 8.114, -5.746], [-3.828, 4.512, -5.751], [-2.549, 7.222, -5.732], [1.275, 4.503, -5.739], [-2.553, 3.613, -5.733], [0.004, -0.014, -5.737], [-5.113, 7.223, -5.741], [0.003, 2.702, -4.478], [-2.554, 6.316, -4.473], [-1.275, 5.414, -4.461], [1.282, 1.798, -4.467], [-5.105, 6.321, -4.478], [-2.555, 2.704, -4.476], [-5.106, 9.928, -4.472], [-3.826, 9.029, -4.459], [-1.274, 1.803, -4.455], [-3.832, 5.418, -4.457], [-3.832, 8.13, -3.194], [-1.278, 4.517, -3.194], [-3.832, 4.517, -3.194], [-6.387, 8.13, -3.194], [1.278, 4.517, -3.194], [-5.11, 7.227, -3.194], [-2.555, 3.613, -3.194], [-2.555, 7.227, -3.194], [-7.665, 7.227, -3.194], [0.0, 3.613, -3.194], [-5.11, 6.323, -1.916], [-2.555, 2.71, -1.916], [-2.555, 6.323, -1.916], [-5.11, 9.936, -1.916], [0.0, 2.71, -1.916], [-3.832, 9.033, -1.916], [-1.278, 5.42, -1.916], [-3.832, 5.42, -1.916], [-6.387, 9.033, -1.916], [-1.278, 1.807, -1.916], [-3.832, 8.13, -0.639], [-1.278, 4.517, -0.639], [-3.832, 4.517, -0.639], [-6.387, 8.13, -0.639], [1.278, 4.517, -0.639], [-5.11, 7.227, -0.639], [-2.555, 3.613, -0.639], [-2.555, 7.227, -0.639], [-7.665, 7.227, -0.639], [0.0, 3.613, -0.639], [-5.11, 6.323, 0.639], [-2.555, 2.71, 0.639], [-2.555, 6.323, 0.639], [-5.11, 9.936, 0.639], [0.0, 2.71, 0.639], [-3.832, 9.033, 0.639], [-1.278, 5.42, 0.639], [-3.832, 5.42, 0.639], [-6.387, 9.033, 0.639], [-1.278, 1.807, 0.639], [-3.832, 8.13, 1.916], [-1.278, 4.517, 1.916], [-3.832, 4.517, 1.916], [-6.387, 8.13, 1.916], [1.278, 4.517, 1.916], [-5.11, 7.227, 1.916], [-2.555, 3.613, 1.916], [-2.555, 7.227, 1.916], [-7.665, 7.227, 1.916], [0.0, 3.613, 1.916], [-5.11, 6.323, 3.194], [-2.555, 2.71, 3.194], [-2.555, 6.323, 3.194], [-5.11, 9.936, 3.194], [0.0, 2.71, 3.194], [-3.832, 9.033, 3.194], [-1.278, 5.42, 3.194], [-3.832, 5.42, 3.194], [-6.387, 9.033, 3.194], [-1.278, 1.807, 3.194], [-3.837, 4.509, 4.476], [-0.002, -0.012, 4.466], [-2.556, 3.61, 4.464], [-6.396, 8.122, 4.469], [1.277, 4.508, 4.473], [-2.556, 7.217, 4.463], [-1.282, 4.513, 4.47], [-3.832, 8.118, 4.472], [-5.115, 7.222, 4.462], [-0.004, 3.61, 4.464], [-3.838, 5.413, 5.74], [-5.12, 9.921, 5.747], [-2.561, 6.314, 5.754], [-1.282, 5.41, 5.739], [-1.276, 1.798, 5.742], [1.274, 1.787, 5.743], [-5.111, 6.316, 5.748], [-2.56, 2.699, 5.749], [0.001, 2.703, 5.75], [-3.836, 9.025, 5.74], [-2.552, 3.614, 6.99], [0.004, -0.013, 7.004], [-5.105, 7.219, 7.008], [-2.56, 7.217, 7.009], [0.01, 3.608, 7.007], [-6.384, 8.109, 7.018], [-1.273, 4.506, 7.03], [1.282, 4.506, 7.026], [-3.827, 8.119, 7.029], [-3.836, 4.495, 7.024], [1.28, 1.781, 8.289], [-3.838, 5.405, 8.288], [-5.112, 9.895, 8.31], [-1.273, 5.409, 8.297], [-3.824, 9.048, 8.304], [-1.265, 1.805, 8.304], [0.002, 2.672, 8.314], [-5.098, 6.291, 8.325], [-2.549, 2.681, 8.338], [-2.554, 6.27, 8.332], [-2.546, 3.762, 9.372], [-0.005, 0.085, 9.443], [0.015, 3.681, 9.448], [-2.578, 7.296, 9.454], [-5.101, 7.326, 9.47], [-3.819, 8.097, 9.506], [1.264, 4.465, 9.511], [-6.391, 8.079, 9.525], [-3.829, 4.429, 9.591], [-1.274, 4.458, 9.6], [1.415, 3.748, 11.271], [-3.974, 7.512, 11.306], [-4.402, 5.129, 11.594], [-6.458, 8.504, 11.626], [-0.744, 5.028, 11.716], [-4.293, 9.706, 12.768], [-0.831, 2.559, 12.776], [-2.479, 6.378, 12.898], [-2.823, 3.818, 13.539], [1.3, 3.723, 13.62], [-4.708, 7.306, 13.617], [-6.685, 8.498, 14.432], [-4.937, 4.915, 14.372], [-0.664, 5.039, 14.402], [-4.47, 9.683, 15.313], [-2.791, 6.105, 15.376], [-1.036, 2.562, 15.321], [1.153, 3.725, 16.151], [-4.89, 7.26, 16.182], [-3.172, 3.654, 16.172], [-6.812, 8.54, 17.041], [-5.104, 4.908, 17.069], [-0.831, 4.923, 17.063], [-4.488, 9.791, 17.909], [-2.788, 6.17, 17.967], [-1.099, 2.538, 17.939], [-4.896, 7.348, 18.78], [-3.17, 3.727, 18.794], [1.08, 3.694, 18.76]]}, "structure_relaxed_in_r2scan": {"lattice_angstrom": [[2.555, 3.613, 0.0], [-7.665, 7.227, 0.0], [1.747, -1.893, 33.923]], "species": ["Ni", "Ni", "Ni", "Ga", "Ga", "Ga", "Ni", "Ni", "Ni", "Sc", "Sc", "Sc", "Ni", "N", "N", "N", "N", "B", "N", "B", "B", "B", "B", "N", "N", "N", "N", "N", "B", "B", "B", "B", "B", "N", "N", "N", "B", "N", "B", "N", "B", "B", "B", "N", "B", "N", "N", "N", "B", "N", "B", "B", "B", "N", "N", "B", "B", "N", "N", "N", "B", "B", "B", "N", "N", "N", "N", "N", "B", "B", "B", "B", "B", "N", "N", "N", "N", "N", "B", "B", "B", "B", "B", "N", "N", "N", "N", "N", "B", "B", "B", "B", "B", "N", "N", "N", "N", "N", "B", "B", "B", "B", "B", "N", "N", "N", "N", "N", "B", "B", "B", "B", "B", "N", "N", "N", "N", "N", "B", "B", "B", "B", "B", "N", "B", "B", "N", "N", "B", "N", "N", "B", "B", "B", "N", "N", "B", "B", "B", "N", "N", "N", "B", "B", "B", "B", "B", "B", "N", "N", "N", "N", "N", "B", "B", "N", "B", "B", "B", "N", "N", "N", "N", "B", "B", "B", "B", "B", "N", "N", "N", "N", "N", "Ni", "Ni", "Sc", "Sc", "Sc", "Ni", "Ni", "Ni", "Ga", "Ga", "Ga", "Ni", "Ni", "Ni", "Sc", "Sc", "Sc", "Ni", "Ni", "Ni", "Ga", "Ga", "Ga", "Ni", "Ni", "Ni", "Sc", "Sc", "Sc"], "cartesian_positions_angstrom": [[-2.822, 6.743, -14.27], [-4.566, 10.384, -14.292], [-1.153, 3.139, -14.089], [-4.814, 7.986, -13.459], [1.079, 4.325, -13.418], [-3.168, 4.324, -13.338], [-0.938, 5.446, -12.596], [0.712, 1.798, -12.677], [-5.224, 5.586, -12.692], [-2.837, 6.761, -11.653], [-4.905, 10.278, -11.592], [-1.255, 3.147, -11.445], [-5.21, 7.711, -11.089], [-5.103, 6.3, -9.585], [-0.024, 2.64, -9.584], [-2.502, 2.681, -9.573], [-2.56, 6.294, -9.57], [1.302, 1.83, -9.6], [-5.121, 9.933, -9.515], [-3.862, 9.077, -9.551], [-1.249, 5.51, -9.626], [-3.84, 5.609, -9.345], [-1.269, 1.969, -9.259], [-1.268, 4.519, -8.351], [-3.832, 4.51, -8.336], [-3.832, 8.126, -8.31], [1.274, 4.491, -8.285], [-6.386, 8.119, -8.312], [-0.008, 3.612, -8.331], [-2.531, 3.63, -8.337], [-2.562, 7.242, -8.32], [-5.12, 7.242, -8.308], [-7.652, 7.226, -8.313], [-2.554, 6.328, -7.023], [0.002, 2.713, -7.022], [-2.554, 2.725, -7.019], [1.28, 1.8, -7.034], [-5.11, 6.322, -7.016], [-1.271, 5.43, -7.047], [-5.115, 9.938, -7.015], [-3.842, 9.039, -7.021], [-3.834, 5.432, -6.998], [-1.278, 1.821, -6.983], [-1.266, 4.521, -5.76], [0.003, 3.607, -5.743], [-6.392, 8.129, -5.748], [-3.834, 8.129, -5.748], [-3.83, 4.519, -5.745], [-2.556, 7.231, -5.744], [1.274, 4.517, -5.742], [-2.547, 3.624, -5.747], [0.0, -0.007, -5.746], [-5.115, 7.229, -5.742], [-0.003, 2.705, -4.465], [-2.548, 6.322, -4.471], [-1.272, 5.42, -4.474], [1.278, 1.803, -4.471], [-5.109, 6.321, -4.468], [-2.553, 2.714, -4.473], [-5.11, 9.935, -4.467], [-3.833, 9.032, -4.469], [-1.28, 1.805, -4.465], [-3.83, 5.424, -4.465], [-3.832, 8.13, -3.194], [-1.278, 4.517, -3.194], [-3.832, 4.517, -3.194], [-6.387, 8.13, -3.194], [1.278, 4.517, -3.194], [-5.11, 7.227, -3.194], [-2.555, 3.613, -3.194], [-2.555, 7.227, -3.194], [-7.665, 7.227, -3.194], [0.0, 3.613, -3.194], [-5.11, 6.323, -1.916], [-2.555, 2.71, -1.916], [-2.555, 6.323, -1.916], [-5.11, 9.936, -1.916], [0.0, 2.71, -1.916], [-3.832, 9.033, -1.916], [-1.278, 5.42, -1.916], [-3.832, 5.42, -1.916], [-6.387, 9.033, -1.916], [-1.278, 1.807, -1.916], [-3.832, 8.13, -0.639], [-1.278, 4.517, -0.639], [-3.832, 4.517, -0.639], [-6.387, 8.13, -0.639], [1.278, 4.517, -0.639], [-5.11, 7.227, -0.639], [-2.555, 3.613, -0.639], [-2.555, 7.227, -0.639], [-7.665, 7.227, -0.639], [0.0, 3.613, -0.639], [-5.11, 6.323, 0.639], [-2.555, 2.71, 0.639], [-2.555, 6.323, 0.639], [-5.11, 9.936, 0.639], [0.0, 2.71, 0.639], [-3.832, 9.033, 0.639], [-1.278, 5.42, 0.639], [-3.832, 5.42, 0.639], [-6.387, 9.033, 0.639], [-1.278, 1.807, 0.639], [-3.832, 8.13, 1.916], [-1.278, 4.517, 1.916], [-3.832, 4.517, 1.916], [-6.387, 8.13, 1.916], [1.278, 4.517, 1.916], [-5.11, 7.227, 1.916], [-2.555, 3.613, 1.916], [-2.555, 7.227, 1.916], [-7.665, 7.227, 1.916], [0.0, 3.613, 1.916], [-5.11, 6.323, 3.194], [-2.555, 2.71, 3.194], [-2.555, 6.323, 3.194], [-5.11, 9.936, 3.194], [0.0, 2.71, 3.194], [-3.832, 9.033, 3.194], [-1.278, 5.42, 3.194], [-3.832, 5.42, 3.194], [-6.387, 9.033, 3.194], [-1.278, 1.807, 3.194], [-3.84, 4.518, 4.47], [-0.004, 0.001, 4.47], [-2.562, 3.616, 4.467], [-6.393, 8.131, 4.468], [1.273, 4.52, 4.472], [-2.562, 7.228, 4.468], [-1.284, 4.519, 4.471], [-3.836, 8.132, 4.471], [-5.114, 7.23, 4.468], [-0.004, 3.617, 4.468], [-3.841, 5.425, 5.745], [-5.113, 9.94, 5.747], [-2.561, 6.325, 5.748], [-1.282, 5.426, 5.747], [-1.276, 1.812, 5.749], [1.274, 1.811, 5.743], [-5.111, 6.331, 5.748], [-2.558, 2.716, 5.751], [-0.003, 2.72, 5.749], [-3.834, 9.039, 5.748], [-2.556, 3.632, 7.003], [0.003, 0.005, 7.022], [-5.103, 7.237, 7.025], [-2.563, 7.227, 7.023], [0.011, 3.621, 7.026], [-6.384, 8.132, 7.005], [-1.272, 4.522, 7.022], [1.282, 4.528, 7.022], [-3.827, 8.137, 7.018], [-3.839, 4.515, 7.018], [1.281, 1.8, 8.312], [-3.84, 5.421, 8.315], [-5.113, 9.919, 8.305], [-1.279, 5.429, 8.325], [-3.83, 9.062, 8.325], [-1.265, 1.823, 8.331], [0.002, 2.692, 8.312], [-5.101, 6.308, 8.317], [-2.551, 2.705, 8.322], [-2.558, 6.293, 8.32], [-2.549, 3.789, 9.358], [-0.005, 0.088, 9.468], [0.022, 3.682, 9.485], [-2.588, 7.287, 9.492], [-5.1, 7.331, 9.487], [-3.823, 8.103, 9.494], [1.269, 4.475, 9.512], [-6.39, 8.09, 9.516], [-3.831, 4.446, 9.563], [-1.276, 4.478, 9.578], [1.354, 3.672, 11.248], [-3.918, 7.486, 11.298], [-4.354, 5.12, 11.568], [-6.47, 8.434, 11.611], [-0.772, 5.038, 11.684], [-4.296, 9.663, 12.696], [-0.805, 2.576, 12.715], [-2.444, 6.368, 12.884], [-2.794, 3.829, 13.491], [1.296, 3.738, 13.578], [-4.74, 7.258, 13.56], [-6.727, 8.458, 14.362], [-4.972, 4.851, 14.307], [-0.642, 5.092, 14.381], [-4.514, 9.635, 15.225], [-2.861, 6.039, 15.344], [-1.021, 2.605, 15.264], [1.157, 3.781, 16.157], [-4.974, 7.218, 16.147], [-3.258, 3.582, 16.127], [-6.842, 8.556, 17.001], [-5.166, 4.877, 17.018], [-0.87, 4.903, 17.047], [-4.548, 9.786, 17.798], [-2.846, 6.158, 17.926], [-1.114, 2.537, 17.885], [-4.992, 7.34, 18.748], [-3.231, 3.692, 18.75], [1.032, 3.687, 18.775]]}}, {"contact_face": "(100)", "contact_strains_percent": [4.5, -1.5], "area_angstrom2": 55.4, "formula": "B96Ga15N96Ni24Sc15", "electron_barrier_eV": 2.34, "hole_barrier_eV": 3.44, "interface_energy_J_per_m2": 3.0, "k_mesh": [6, 2, 1], "largest_force_eV_per_angstrom": 0.107, "relaxation_settled": true, "thickest_mixed_layer_angstrom": 0.0, "contact_atoms": 54, "contact_atoms_over_3.6_angstrom_from_the_semiconductors": 38, "structure_from_the_learned_potential": {"lattice_angstrom": [[2.555, 3.613, 0.0], [-10.22, 7.227, 0.0], [1.228, -2.131, 35.37]], "species": ["Sc", "Sc", "Ga", "Sc", "Ga", "Ga", "Ni", "Ni", "Ni", "Ni", "Ni", "Ni", "Ga", "Ga", "Ga", "Sc", "Sc", "Sc", "N", "N", "B", "N", "N", "N", "N", "B", "B", "B", "B", "B", "N", "N", "B", "N", "N", "B", "N", "B", "N", "B", "B", "B", "N", "B", "N", "N", "N", "N", "N", "B", "B", "B", "B", "B", "B", "N", "N", "B", "B", "N", "N", "N", "B", "B", "B", "N", "N", "B", "B", "N", "N", "N", "N", "B", "B", "N", "B", "B", "N", "N", "N", "N", "N", "N", "B", "B", "B", "B", "B", "B", "N", "N", "N", "N", "N", "N", "B", "B", "B", "B", "B", "B", "N", "N", "N", "N", "N", "N", "B", "B", "B", "B", "B", "B", "N", "N", "N", "N", "N", "N", "B", "B", "B", "B", "B", "B", "N", "N", "N", "N", "N", "N", "B", "B", "B", "B", "B", "B", "N", "N", "N", "N", "N", "N", "B", "B", "B", "B", "B", "B", "B", "N", "B", "B", "B", "B", "N", "N", "N", "N", "N", "B", "B", "N", "B", "N", "B", "N", "N", "B", "N", "B", "B", "N", "B", "B", "B", "B", "N", "B", "N", "N", "N", "B", "N", "N", "B", "B", "N", "B", "B", "N", "B", "N", "N", "N", "N", "B", "B", "B", "B", "B", "B", "N", "N", "N", "N", "B", "N", "N", "Sc", "Sc", "Sc", "Ga", "Ga", "Ga", "Ni", "Ni", "Ni", "Ni", "Ni", "Ni", "Ga", "Ga", "Sc", "Sc", "Ga", "Sc", "Ni", "Ni", "Ni", "Ni", "Ni", "Ni", "Sc", "Sc", "Sc", "Ga", "Ga", "Ga", "Ni", "Ni", "Ni", "Ni", "Ni", "Ni"], "cartesian_positions_angstrom": [[-6.465, 9.201, -14.899], [0.339, 4.642, -14.822], [0.739, 1.411, -14.826], [-2.994, 6.915, -14.718], [-2.62, 3.961, -14.77], [-6.009, 6.302, -14.711], [-0.783, 2.816, -13.452], [1.97, 3.176, -13.441], [-7.92, 7.394, -13.348], [-4.288, 5.194, -13.137], [-4.614, 8.246, -13.133], [-1.556, 5.358, -13.006], [-6.615, 9.221, -12.2], [0.473, 4.419, -11.978], [-2.983, 6.967, -11.933], [0.54, 1.482, -11.721], [-2.591, 3.514, -11.676], [-6.143, 6.484, -11.632], [-2.593, 6.229, -9.603], [0.028, 2.588, -9.632], [-1.293, 1.84, -9.604], [-2.583, 2.7, -9.587], [-7.631, 6.219, -9.577], [-7.637, 9.85, -9.584], [-5.144, 6.223, -9.562], [-1.284, 5.575, -9.38], [-6.373, 9.165, -9.366], [-3.861, 5.551, -9.337], [1.304, 1.959, -9.315], [-6.398, 5.525, -9.27], [1.269, 4.472, -8.378], [-1.271, 4.475, -8.36], [0.012, 3.578, -8.368], [-3.849, 4.468, -8.319], [-6.381, 8.084, -8.316], [-2.552, 3.592, -8.308], [-8.925, 8.075, -8.313], [-0.004, -0.009, -8.309], [-3.84, 8.053, -8.288], [-2.562, 7.196, -8.285], [-7.653, 7.205, -8.283], [-5.124, 7.204, -8.26], [-0.003, 2.693, -7.06], [-1.279, 1.788, -7.041], [-2.557, 2.694, -7.038], [-2.551, 6.294, -7.024], [-7.666, 9.922, -7.024], [-5.115, 6.298, -7.006], [-7.661, 6.302, -7.011], [-1.265, 5.406, -6.997], [-3.834, 5.405, -6.979], [-6.391, 9.03, -6.978], [1.273, 1.803, -6.979], [-6.39, 5.405, -6.948], [0.005, 3.603, -5.752], [-1.274, 4.502, -5.759], [-1.279, 0.895, -5.772], [-2.551, 3.601, -5.74], [-0.008, -0.002, -5.732], [-6.393, 8.12, -5.744], [-8.948, 8.121, -5.744], [-3.836, 4.503, -5.747], [-7.671, 7.224, -5.722], [-5.118, 7.218, -5.715], [-5.109, 3.6, -5.724], [-3.837, 8.111, -5.727], [-0.007, 2.712, -4.478], [-1.278, 1.802, -4.472], [-1.276, 5.419, -4.463], [-2.554, 2.706, -4.475], [-7.669, 9.936, -4.471], [-2.56, 6.316, -4.471], [-7.668, 6.323, -4.467], [1.27, 1.811, -4.457], [-6.391, 9.035, -4.456], [-5.116, 6.32, -4.464], [-6.392, 5.421, -4.446], [-3.837, 5.417, -4.453], [-6.387, 8.13, -3.194], [-3.832, 4.517, -3.194], [-6.387, 4.517, -3.194], [-1.278, 4.517, -3.194], [-8.942, 8.13, -3.194], [-1.278, 0.903, -3.194], [-7.665, 7.227, -3.194], [-5.11, 3.613, -3.194], [-5.11, 7.227, -3.194], [-2.555, 3.613, -3.194], [-10.22, 7.227, -3.194], [0.0, 3.613, -3.194], [-7.665, 6.323, -1.916], [-2.555, 6.323, -1.916], [-5.11, 6.323, -1.916], [-2.555, 2.71, -1.916], [-7.665, 9.936, -1.916], [0.0, 2.71, -1.916], [-6.387, 9.033, -1.916], [-3.832, 5.42, -1.916], [-6.387, 5.42, -1.916], [-1.278, 5.42, -1.916], [1.278, 1.807, -1.916], [-1.278, 1.807, -1.916], [-6.387, 8.13, -0.639], [-3.832, 4.517, -0.639], [-6.387, 4.517, -0.639], [-1.278, 4.517, -0.639], [-8.942, 8.13, -0.639], [-1.278, 0.903, -0.639], [-7.665, 7.227, -0.639], [-5.11, 3.613, -0.639], [-5.11, 7.227, -0.639], [-2.555, 3.613, -0.639], [0.0, 0.0, -0.639], [0.0, 3.613, -0.639], [-7.665, 6.323, 0.639], [-2.555, 6.323, 0.639], [-5.11, 6.323, 0.639], [-2.555, 2.71, 0.639], [-7.665, 9.936, 0.639], [0.0, 2.71, 0.639], [-6.387, 9.033, 0.639], [-3.832, 5.42, 0.639], [-6.387, 5.42, 0.639], [-1.278, 5.42, 0.639], [-8.942, 9.033, 0.639], [-1.278, 1.807, 0.639], [-6.387, 8.13, 1.916], [-3.832, 4.517, 1.916], [-6.387, 4.517, 1.916], [-1.278, 4.517, 1.916], [-8.942, 8.13, 1.916], [-1.278, 0.903, 1.916], [-7.665, 7.227, 1.916], [-5.11, 3.613, 1.916], [-5.11, 7.227, 1.916], [-2.555, 3.613, 1.916], [-10.22, 7.227, 1.916], [0.0, 3.613, 1.916], [-7.665, 6.323, 3.194], [-2.555, 6.323, 3.194], [-5.11, 6.323, 3.194], [-2.555, 2.71, 3.194], [-7.665, 9.936, 3.194], [0.0, 2.71, 3.194], [-6.387, 9.033, 3.194], [-3.832, 5.42, 3.194], [-6.387, 5.42, 3.194], [-1.278, 5.42, 3.194], [1.278, 1.807, 3.194], [-1.278, 1.807, 3.194], [-2.557, 3.61, 4.453], [-3.835, 4.513, 4.464], [-5.115, 3.616, 4.449], [0.005, 3.604, 4.463], [-5.113, 7.23, 4.462], [-7.659, 7.226, 4.467], [-1.28, 0.901, 4.471], [-1.277, 4.508, 4.47], [-8.941, 8.124, 4.474], [-6.387, 8.133, 4.467], [-6.39, 4.518, 4.469], [-0.001, -0.003, 4.466], [-3.846, 5.418, 5.719], [-2.558, 2.696, 5.74], [-1.278, 5.414, 5.721], [-2.561, 6.306, 5.725], [-1.276, 1.796, 5.73], [-5.109, 6.328, 5.756], [-7.658, 6.317, 5.754], [-6.381, 5.421, 5.736], [0.003, 2.69, 5.756], [1.283, 1.79, 5.747], [-6.381, 9.028, 5.738], [-7.665, 9.922, 5.753], [-5.124, 3.601, 6.946], [-2.563, 3.605, 6.966], [0.006, 3.6, 6.987], [-7.654, 7.224, 6.994], [-3.848, 4.492, 7.002], [-5.11, 7.227, 7.024], [-6.382, 4.507, 7.024], [-1.275, 0.884, 7.02], [-1.279, 4.489, 7.012], [-10.216, 7.198, 7.021], [-6.385, 8.126, 7.027], [-8.941, 8.103, 7.047], [-3.865, 5.408, 8.269], [-1.287, 5.396, 8.269], [-2.57, 6.237, 8.27], [-1.276, 1.778, 8.294], [-6.371, 9.036, 8.31], [-2.565, 2.658, 8.302], [-6.363, 5.413, 8.321], [-5.105, 6.302, 8.342], [-7.674, 9.9, 8.343], [-7.633, 6.307, 8.335], [-0.0, 2.662, 8.347], [-8.935, 9.002, 8.331], [-5.116, 3.724, 9.238], [-2.574, 3.738, 9.317], [-7.624, 7.433, 9.345], [-0.011, 3.746, 9.374], [-0.024, 0.03, 9.556], [-3.849, 4.397, 9.542], [1.244, 4.494, 9.562], [-6.363, 8.142, 9.583], [-3.768, 8.043, 9.569], [-5.092, 7.29, 9.584], [-1.308, 4.432, 9.586], [-8.931, 8.029, 9.634], [-8.506, 6.318, 11.545], [-4.911, 4.492, 11.563], [-1.38, 1.349, 11.673], [1.603, 2.197, 11.758], [-1.756, 4.916, 11.851], [-5.332, 7.077, 11.951], [-0.359, 3.217, 12.872], [-3.037, 3.111, 13.046], [-3.34, 6.169, 13.144], [-7.102, 8.15, 13.217], [-6.718, 5.263, 13.271], [0.486, 0.698, 13.369], [-4.751, 4.214, 14.616], [-1.359, 1.85, 14.688], [-1.704, 4.808, 14.614], [1.573, 2.526, 14.656], [-8.285, 6.472, 14.716], [-5.284, 7.064, 14.722], [-6.576, 5.242, 16.125], [-3.049, 3.06, 16.065], [0.377, 0.66, 16.14], [-7.012, 8.346, 16.186], [-3.46, 5.95, 16.149], [-0.017, 3.763, 16.246], [-4.78, 4.173, 17.622], [-1.326, 1.918, 17.637], [-8.228, 6.529, 17.628], [-5.256, 7.11, 17.606], [-1.781, 4.846, 17.622], [1.62, 2.449, 17.619], [-3.464, 5.937, 19.062], [-0.031, 3.78, 19.019], [-7.001, 8.34, 19.063], [-6.546, 5.263, 19.111], [-3.095, 3.008, 19.205], [0.366, 0.659, 19.113]]}, "structure_relaxed_in_r2scan": {"lattice_angstrom": [[2.555, 3.613, 0.0], [-10.22, 7.227, 0.0], [1.255, -1.889, 34.877]], "species": ["Sc", "Sc", "Ga", "Sc", "Ga", "Ga", "Ni", "Ni", "Ni", "Ni", "Ni", "Ni", "Ga", "Ga", "Ga", "Sc", "Sc", "Sc", "N", "N", "B", "N", "N", "N", "N", "B", "B", "B", "B", "B", "N", "N", "B", "N", "N", "B", "N", "B", "N", "B", "B", "B", "N", "B", "N", "N", "N", "N", "N", "B", "B", "B", "B", "B", "B", "N", "N", "B", "B", "N", "N", "N", "B", "B", "B", "N", "N", "B", "B", "N", "N", "N", "N", "B", "B", "N", "B", "B", "N", "N", "N", "N", "N", "N", "B", "B", "B", "B", "B", "B", "N", "N", "N", "N", "N", "N", "B", "B", "B", "B", "B", "B", "N", "N", "N", "N", "N", "N", "B", "B", "B", "B", "B", "B", "N", "N", "N", "N", "N", "N", "B", "B", "B", "B", "B", "B", "N", "N", "N", "N", "N", "N", "B", "B", "B", "B", "B", "B", "N", "N", "N", "N", "N", "N", "B", "B", "B", "B", "B", "B", "B", "N", "B", "B", "B", "B", "N", "N", "N", "N", "N", "B", "B", "N", "B", "N", "B", "N", "N", "B", "N", "B", "B", "N", "B", "B", "B", "B", "N", "B", "N", "N", "N", "B", "N", "N", "B", "B", "N", "B", "B", "N", "B", "N", "N", "N", "N", "B", "B", "B", "B", "B", "B", "N", "N", "N", "N", "B", "N", "N", "Sc", "Sc", "Sc", "Ga", "Ga", "Ga", "Ni", "Ni", "Ni", "Ni", "Ni", "Ni", "Ga", "Ga", "Sc", "Sc", "Ga", "Sc", "Ni", "Ni", "Ni", "Ni", "Ni", "Ni", "Sc", "Sc", "Sc", "Ga", "Ga", "Ga", "Ni", "Ni", "Ni", "Ni", "Ni", "Ni"], "cartesian_positions_angstrom": [[-6.516, 9.017, -14.595], [0.394, 4.663, -14.456], [0.701, 1.194, -14.584], [-2.802, 6.819, -14.392], [-2.47, 3.966, -14.495], [-5.912, 6.232, -14.44], [-0.659, 2.787, -13.293], [1.866, 2.89, -13.125], [-7.958, 7.219, -13.173], [-4.211, 5.148, -12.847], [-4.517, 8.186, -13.009], [-1.606, 5.142, -12.529], [-6.568, 9.055, -11.858], [0.29, 4.027, -11.435], [-2.975, 6.975, -11.614], [0.372, 1.044, -11.571], [-2.648, 3.235, -11.604], [-6.098, 6.53, -11.472], [-2.61, 6.295, -9.567], [0.026, 2.617, -9.653], [-1.317, 1.831, -9.605], [-2.578, 2.706, -9.536], [-7.606, 6.28, -9.554], [-7.641, 9.979, -9.56], [-5.143, 6.254, -9.504], [-1.293, 5.511, -9.555], [-6.369, 9.112, -9.624], [-3.866, 5.554, -9.381], [1.335, 2.037, -9.332], [-6.411, 5.549, -9.26], [1.267, 4.513, -8.326], [-1.279, 4.496, -8.354], [0.001, 3.616, -8.339], [-3.847, 4.495, -8.313], [-6.383, 8.138, -8.32], [-2.556, 3.608, -8.331], [-8.915, 8.147, -8.317], [0.011, 0.037, -8.325], [-3.845, 8.088, -8.264], [-2.567, 7.216, -8.305], [-7.635, 7.245, -8.337], [-5.142, 7.243, -8.284], [0.0, 2.709, -7.042], [-1.285, 1.806, -7.04], [-2.559, 2.708, -7.026], [-2.557, 6.31, -7.021], [-7.656, 9.957, -7.015], [-5.119, 6.319, -6.996], [-7.663, 6.332, -7.013], [-1.273, 5.414, -7.037], [-3.84, 5.419, -7.0], [-6.386, 9.046, -7.036], [1.293, 1.827, -7.002], [-6.398, 5.426, -6.969], [-0.001, 3.612, -5.756], [-1.278, 4.51, -5.758], [-1.279, 0.901, -5.754], [-2.554, 3.604, -5.754], [0.005, 0.008, -5.747], [-6.385, 8.133, -5.746], [-8.937, 8.139, -5.743], [-3.835, 4.508, -5.745], [-7.662, 7.232, -5.746], [-5.115, 7.226, -5.731], [-5.11, 3.604, -5.741], [-3.833, 8.123, -5.729], [0.001, 2.71, -4.474], [-1.277, 1.806, -4.476], [-1.275, 5.416, -4.474], [-2.555, 2.708, -4.471], [-7.662, 9.941, -4.468], [-2.554, 6.317, -4.468], [-7.664, 6.325, -4.466], [1.281, 1.812, -4.468], [-6.387, 9.036, -4.472], [-5.11, 6.32, -4.462], [-6.389, 5.42, -4.459], [-3.833, 5.417, -4.466], [-6.387, 8.13, -3.194], [-3.832, 4.517, -3.194], [-6.387, 4.517, -3.194], [-1.278, 4.517, -3.194], [-8.942, 8.13, -3.194], [-1.278, 0.903, -3.194], [-7.665, 7.227, -3.194], [-5.11, 3.613, -3.194], [-5.11, 7.227, -3.194], [-2.555, 3.613, -3.194], [-10.22, 7.227, -3.194], [0.0, 3.613, -3.194], [-7.665, 6.323, -1.916], [-2.555, 6.323, -1.916], [-5.11, 6.323, -1.916], [-2.555, 2.71, -1.916], [-7.665, 9.936, -1.916], [0.0, 2.71, -1.916], [-6.387, 9.033, -1.916], [-3.832, 5.42, -1.916], [-6.387, 5.42, -1.916], [-1.278, 5.42, -1.916], [1.278, 1.807, -1.916], [-1.278, 1.807, -1.916], [-6.387, 8.13, -0.639], [-3.832, 4.517, -0.639], [-6.387, 4.517, -0.639], [-1.278, 4.517, -0.639], [-8.942, 8.13, -0.639], [-1.278, 0.903, -0.639], [-7.665, 7.227, -0.639], [-5.11, 3.613, -0.639], [-5.11, 7.227, -0.639], [-2.555, 3.613, -0.639], [0.0, 0.0, -0.639], [0.0, 3.613, -0.639], [-7.665, 6.323, 0.639], [-2.555, 6.323, 0.639], [-5.11, 6.323, 0.639], [-2.555, 2.71, 0.639], [-7.665, 9.936, 0.639], [0.0, 2.71, 0.639], [-6.387, 9.033, 0.639], [-3.832, 5.42, 0.639], [-6.387, 5.42, 0.639], [-1.278, 5.42, 0.639], [-8.942, 9.033, 0.639], [-1.278, 1.807, 0.639], [-6.387, 8.13, 1.916], [-3.832, 4.517, 1.916], [-6.387, 4.517, 1.916], [-1.278, 4.517, 1.916], [-8.942, 8.13, 1.916], [-1.278, 0.903, 1.916], [-7.665, 7.227, 1.916], [-5.11, 3.613, 1.916], [-5.11, 7.227, 1.916], [-2.555, 3.613, 1.916], [-10.22, 7.227, 1.916], [0.0, 3.613, 1.916], [-7.665, 6.323, 3.194], [-2.555, 6.323, 3.194], [-5.11, 6.323, 3.194], [-2.555, 2.71, 3.194], [-7.665, 9.936, 3.194], [0.0, 2.71, 3.194], [-6.387, 9.033, 3.194], [-3.832, 5.42, 3.194], [-6.387, 5.42, 3.194], [-1.278, 5.42, 3.194], [1.278, 1.807, 3.194], [-1.278, 1.807, 3.194], [-2.556, 3.611, 4.465], [-3.834, 4.514, 4.462], [-5.112, 3.613, 4.46], [0.004, 3.61, 4.473], [-5.109, 7.229, 4.472], [-7.664, 7.231, 4.468], [-1.277, 0.903, 4.473], [-1.277, 4.51, 4.469], [-8.944, 8.13, 4.474], [-6.386, 8.133, 4.467], [-6.386, 4.518, 4.467], [-0.0, -0.002, 4.475], [-3.839, 5.419, 5.732], [-2.557, 2.703, 5.744], [-1.277, 5.412, 5.741], [-2.557, 6.316, 5.731], [-1.276, 1.8, 5.754], [-5.109, 6.326, 5.747], [-7.662, 6.332, 5.745], [-6.387, 5.425, 5.746], [0.002, 2.704, 5.758], [1.278, 1.806, 5.756], [-6.383, 9.04, 5.746], [-7.666, 9.936, 5.755], [-5.12, 3.62, 6.971], [-2.561, 3.612, 7.0], [0.005, 3.606, 7.037], [-7.649, 7.248, 7.004], [-3.84, 4.511, 6.997], [-5.107, 7.239, 7.036], [-6.385, 4.525, 7.014], [-1.281, 0.901, 7.026], [-1.279, 4.504, 7.02], [-10.226, 7.226, 7.04], [-6.378, 8.151, 7.016], [-8.942, 8.13, 7.042], [-3.864, 5.436, 8.287], [-1.29, 5.408, 8.307], [-2.567, 6.28, 8.266], [-1.279, 1.799, 8.332], [-6.374, 9.07, 8.323], [-2.569, 2.685, 8.314], [-6.356, 5.438, 8.34], [-5.105, 6.331, 8.321], [-7.673, 9.932, 8.325], [-7.635, 6.342, 8.318], [-0.002, 2.686, 8.354], [-8.94, 9.036, 8.337], [-5.134, 3.744, 9.261], [-2.587, 3.744, 9.38], [-7.609, 7.461, 9.337], [-0.016, 3.701, 9.55], [-0.04, 0.021, 9.602], [-3.862, 4.444, 9.506], [1.253, 4.509, 9.538], [-6.363, 8.178, 9.562], [-3.774, 8.086, 9.554], [-5.09, 7.306, 9.625], [-1.331, 4.483, 9.567], [-8.92, 8.038, 9.652], [-8.565, 6.382, 11.535], [-4.787, 4.688, 11.49], [-1.361, 1.39, 11.615], [1.559, 2.183, 11.434], [-1.684, 5.139, 11.62], [-5.275, 7.206, 11.853], [-0.329, 3.303, 12.538], [-2.928, 3.309, 12.855], [-3.223, 6.372, 12.987], [-7.084, 8.246, 13.101], [-6.665, 5.37, 13.17], [0.622, 0.935, 13.3], [-4.638, 4.369, 14.467], [-1.188, 2.119, 14.508], [-1.522, 4.996, 14.396], [1.674, 2.804, 14.45], [-8.244, 6.552, 14.573], [-5.238, 7.163, 14.586], [-6.503, 5.323, 15.981], [-2.9, 3.273, 15.814], [0.509, 0.891, 15.976], [-7.011, 8.446, 16.018], [-3.325, 6.13, 15.982], [0.238, 4.157, 16.117], [-4.617, 4.354, 17.452], [-1.114, 2.297, 17.448], [-8.182, 6.611, 17.433], [-5.21, 7.199, 17.436], [-1.618, 5.108, 17.439], [1.742, 2.676, 17.437], [-3.303, 6.137, 18.918], [0.247, 4.155, 18.75], [-7.017, 8.439, 18.853], [-6.533, 5.296, 18.902], [-2.965, 3.189, 19.082], [0.495, 0.863, 18.903]]}}, {"contact_face": "(110)", "contact_strains_percent": [4.5, 4.5], "area_angstrom2": 27.7, "formula": "B48Ga7N48Ni14Sc7", "electron_barrier_eV": 2.84, "hole_barrier_eV": 2.94, "interface_energy_J_per_m2": 3.14, "k_mesh": [6, 4, 1], "largest_force_eV_per_angstrom": 0.188, "relaxation_settled": true, "thickest_mixed_layer_angstrom": 0.0, "contact_atoms": 28, "contact_atoms_over_3.6_angstrom_from_the_semiconductors": 20, "structure_from_the_learned_potential": {"lattice_angstrom": [[2.555, 3.613, 0.0], [-5.11, 3.613, 0.0], [1.277, 1.792, 34.983]], "species": ["Sc", "Ga", "Ni", "Ni", "Ga", "Ni", "Sc", "Ni", "N", "N", "B", "N", "B", "B", "N", "N", "B", "N", "B", "B", "N", "N", "N", "B", "B", "B", "B", "B", "B", "N", "N", "N", "B", "B", "N", "B", "N", "N", "N", "N", "N", "B", "B", "B", "N", "N", "N", "B", "B", "B", "N", "N", "N", "B", "B", "B", "N", "N", "N", "B", "B", "B", "N", "N", "N", "B", "B", "B", "N", "N", "N", "B", "B", "B", "B", "B", "B", "N", "N", "N", "N", "N", "N", "B", "B", "B", "B", "B", "B", "N", "N", "N", "B", "N", "B", "N", "B", "N", "B", "B", "N", "B", "N", "N", "Ni", "Sc", "Ni", "Ga", "Ni", "Ni", "Ga", "Sc", "Ni", "Sc", "Ga", "Ni", "Ni", "Sc", "Ga", "Ni", "Ni", "Sc", "Ga", "Ni"], "cartesian_positions_angstrom": [[-1.216, 4.587, -13.462], [1.298, 2.732, -13.35], [-3.792, 3.755, -13.396], [-1.238, 1.762, -13.39], [-2.462, 2.88, -11.562], [-2.436, 5.343, -11.325], [0.011, 0.84, -11.32], [-0.032, 4.043, -11.14], [-0.014, 2.639, -9.644], [-2.543, 6.327, -9.569], [-1.275, 5.473, -9.499], [-2.567, 2.666, -9.503], [1.314, 1.931, -9.454], [-1.328, 1.854, -9.457], [-1.286, 4.482, -8.309], [-3.828, 4.515, -8.315], [-0.011, 3.592, -8.302], [1.272, 4.473, -8.3], [-2.561, 3.614, -8.299], [0.012, 0.008, -8.278], [-2.546, 6.322, -7.021], [-0.01, 2.694, -7.035], [-2.558, 2.704, -7.02], [-1.275, 5.416, -7.004], [-1.288, 1.797, -6.995], [1.283, 1.813, -7.005], [0.0, 3.602, -5.741], [-0.002, -0.003, -5.737], [-2.554, 3.606, -5.739], [-1.282, 0.896, -5.737], [-1.276, 4.508, -5.743], [-3.834, 4.512, -5.744], [-1.279, 1.805, -4.458], [-1.276, 5.415, -4.46], [-0.003, 2.702, -4.472], [1.275, 1.804, -4.462], [-2.555, 6.312, -4.474], [-2.558, 2.703, -4.471], [-1.278, 4.517, -3.194], [-3.832, 4.517, -3.194], [-1.278, 0.903, -3.194], [-2.555, 3.613, -3.194], [-5.11, 3.613, -3.194], [0.0, 3.613, -3.194], [-2.555, 2.71, -1.916], [-2.555, 6.323, -1.916], [0.0, 2.71, -1.916], [-1.278, 5.42, -1.916], [1.278, 1.807, -1.916], [-1.278, 1.807, -1.916], [-1.278, 4.517, -0.639], [-3.832, 4.517, -0.639], [-1.278, 0.903, -0.639], [-2.555, 3.613, -0.639], [0.0, 0.0, -0.639], [0.0, 3.613, -0.639], [-2.555, 2.71, 0.639], [-2.555, 6.323, 0.639], [0.0, 2.71, 0.639], [-1.278, 5.42, 0.639], [-3.832, 5.42, 0.639], [-1.278, 1.807, 0.639], [-1.278, 4.517, 1.916], [-3.832, 4.517, 1.916], [-1.278, 0.903, 1.916], [-2.555, 3.613, 1.916], [-5.11, 3.613, 1.916], [0.0, 3.613, 1.916], [-2.555, 2.71, 3.194], [-2.555, 6.323, 3.194], [0.0, 2.71, 3.194], [-1.278, 5.42, 3.194], [1.278, 1.807, 3.194], [-1.278, 1.807, 3.194], [-2.552, 3.613, 4.466], [0.002, 3.611, 4.462], [0.004, -0.003, 4.466], [-1.275, 4.511, 4.469], [-3.832, 4.512, 4.472], [-1.275, 0.895, 4.472], [0.002, 2.697, 5.74], [-2.552, 2.701, 5.745], [-2.55, 6.318, 5.746], [-1.273, 5.41, 5.74], [-3.824, 5.414, 5.739], [-1.277, 1.797, 5.739], [0.0, 3.605, 6.997], [0.011, 0.005, 7.004], [-2.552, 3.61, 7.008], [-1.275, 4.506, 7.019], [-3.825, 4.518, 7.024], [-1.276, 0.889, 7.028], [1.3, 1.816, 8.282], [0.004, 2.662, 8.296], [-1.277, 5.424, 8.294], [-2.542, 6.323, 8.31], [-1.279, 1.783, 8.299], [-2.554, 2.674, 8.315], [-0.039, 3.659, 9.45], [0.048, 0.127, 9.454], [-1.28, 4.468, 9.494], [-2.539, 3.66, 9.506], [-3.802, 4.518, 9.568], [1.272, 4.446, 9.642], [-1.311, 2.23, 11.14], [1.297, 2.64, 11.318], [-3.7, 3.526, 11.319], [-1.174, 4.68, 11.559], [0.044, 3.553, 13.386], [-2.511, 5.549, 13.396], [0.024, 0.913, 13.346], [-2.49, 2.768, 13.462], [-3.907, 3.617, 15.471], [1.292, 2.7, 15.467], [-1.229, 4.548, 15.427], [-1.182, 1.748, 15.44], [-0.017, 3.723, 17.491], [-2.501, 2.737, 17.49], [0.015, 0.902, 17.492], [-2.434, 5.386, 17.493], [-3.904, 3.617, 19.509], [1.291, 2.7, 19.516], [-1.231, 4.547, 19.556], [-1.185, 1.748, 19.544]]}, "structure_relaxed_in_r2scan": {"lattice_angstrom": [[2.555, 3.613, 0.0], [-5.11, 3.613, 0.0], [1.288, 1.807, 34.829]], "species": ["Sc", "Ga", "Ni", "Ni", "Ga", "Ni", "Sc", "Ni", "N", "N", "B", "N", "B", "B", "N", "N", "B", "N", "B", "B", "N", "N", "N", "B", "B", "B", "B", "B", "B", "N", "N", "N", "B", "B", "N", "B", "N", "N", "N", "N", "N", "B", "B", "B", "N", "N", "N", "B", "B", "B", "N", "N", "N", "B", "B", "B", "N", "N", "N", "B", "B", "B", "N", "N", "N", "B", "B", "B", "N", "N", "N", "B", "B", "B", "B", "B", "B", "N", "N", "N", "N", "N", "N", "B", "B", "B", "B", "B", "B", "N", "N", "N", "B", "N", "B", "N", "B", "N", "B", "B", "N", "B", "N", "N", "Ni", "Sc", "Ni", "Ga", "Ni", "Ni", "Ga", "Sc", "Ni", "Sc", "Ga", "Ni", "Ni", "Sc", "Ga", "Ni", "Ni", "Sc", "Ga", "Ni"], "cartesian_positions_angstrom": [[-1.209, 4.625, -13.421], [1.274, 2.776, -13.257], [-3.734, 3.778, -13.362], [-1.266, 1.831, -13.343], [-2.435, 2.931, -11.495], [-2.479, 5.36, -11.309], [0.014, 0.892, -11.32], [0.019, 4.069, -11.129], [-0.009, 2.643, -9.645], [-2.535, 6.347, -9.578], [-1.267, 5.485, -9.514], [-2.569, 2.689, -9.487], [1.328, 1.941, -9.474], [-1.353, 1.832, -9.508], [-1.278, 4.498, -8.315], [-3.818, 4.532, -8.31], [-0.014, 3.592, -8.319], [1.265, 4.488, -8.294], [-2.551, 3.627, -8.3], [0.012, 0.034, -8.315], [-2.548, 6.332, -7.032], [-0.003, 2.7, -7.028], [-2.558, 2.704, -7.01], [-1.277, 5.419, -7.021], [-1.284, 1.798, -7.014], [1.285, 1.816, -7.016], [-0.005, 3.61, -5.747], [0.006, -0.003, -5.748], [-2.554, 3.606, -5.743], [-1.277, 0.893, -5.743], [-1.279, 4.514, -5.746], [-3.828, 4.516, -5.747], [-1.276, 1.803, -4.47], [-1.278, 5.419, -4.47], [0.001, 2.707, -4.47], [1.28, 1.806, -4.471], [-2.554, 6.323, -4.468], [-2.554, 2.706, -4.464], [-1.278, 4.517, -3.194], [-3.832, 4.517, -3.194], [-1.278, 0.903, -3.194], [-2.555, 3.613, -3.194], [-5.11, 3.613, -3.194], [0.0, 3.613, -3.194], [-2.555, 2.71, -1.916], [-2.555, 6.323, -1.916], [0.0, 2.71, -1.916], [-1.278, 5.42, -1.916], [1.278, 1.807, -1.916], [-1.278, 1.807, -1.916], [-1.278, 4.517, -0.639], [-3.832, 4.517, -0.639], [-1.278, 0.903, -0.639], [-2.555, 3.613, -0.639], [0.0, 0.0, -0.639], [0.0, 3.613, -0.639], [-2.555, 2.71, 0.639], [-2.555, 6.323, 0.639], [0.0, 2.71, 0.639], [-1.278, 5.42, 0.639], [-3.832, 5.42, 0.639], [-1.278, 1.807, 0.639], [-1.278, 4.517, 1.916], [-3.832, 4.517, 1.916], [-1.278, 0.903, 1.916], [-2.555, 3.613, 1.916], [-5.11, 3.613, 1.916], [0.0, 3.613, 1.916], [-2.555, 2.71, 3.194], [-2.555, 6.323, 3.194], [0.0, 2.71, 3.194], [-1.278, 5.42, 3.194], [1.278, 1.807, 3.194], [-1.278, 1.807, 3.194], [-2.553, 3.612, 4.47], [-0.002, 3.612, 4.469], [-0.0, 0.003, 4.469], [-1.278, 4.517, 4.467], [-3.83, 4.516, 4.469], [-1.28, 0.904, 4.472], [-0.002, 2.701, 5.742], [-2.557, 2.708, 5.748], [-2.552, 6.328, 5.745], [-1.278, 5.417, 5.746], [-3.827, 5.421, 5.745], [-1.283, 1.803, 5.752], [-0.011, 3.605, 7.012], [0.007, 0.015, 7.015], [-2.55, 3.612, 7.024], [-1.281, 4.516, 7.012], [-3.821, 4.524, 7.026], [-1.285, 0.892, 7.033], [1.29, 1.837, 8.312], [-0.008, 2.681, 8.291], [-1.278, 5.436, 8.303], [-2.546, 6.343, 8.308], [-1.287, 1.787, 8.321], [-2.555, 2.686, 8.313], [-0.077, 3.637, 9.507], [0.052, 0.136, 9.473], [-1.293, 4.495, 9.487], [-2.544, 3.674, 9.511], [-3.81, 4.539, 9.577], [1.267, 4.447, 9.643], [-1.258, 2.263, 11.126], [1.293, 2.697, 11.319], [-3.754, 3.552, 11.308], [-1.155, 4.736, 11.495], [0.016, 3.634, 13.344], [-2.453, 5.584, 13.361], [0.002, 0.968, 13.259], [-2.482, 2.817, 13.42], [-4.027, 3.648, 15.382], [1.244, 2.686, 15.405], [-1.243, 4.578, 15.362], [-1.177, 1.681, 15.369], [-0.126, 3.766, 17.415], [-2.547, 2.746, 17.416], [-0.03, 0.891, 17.415], [-2.413, 5.327, 17.416], [-4.023, 3.652, 19.449], [1.248, 2.688, 19.426], [-1.239, 4.58, 19.469], [-1.172, 1.683, 19.462]]}}], "notes_on_the_results": {"notes": ["the search could add or remove atoms at the chemical potentials given, as if from a reservoir, and the interface energy includes what that gained; had the two crystals been their only source, with pure elements left over, the same cells would give 3.28 J/m², or less if those elements reacted in turn"]}, "run_times": ["structure search with the learned potential PET-MAD, 3 runs (124 to 246 atoms): 422 to 959 s each on 16 vCPUs (Intel Xeon).", "r²SCAN relaxation in our DFT code, 3 runs (124 to 246 atoms): 232 to 1,095 s each on 16 vCPUs (Intel Xeon).", "r²SCAN single point in our DFT code (202 atoms): 1,886 s on 16 vCPUs (Intel Xeon).", "r²SCAN single point in our DFT code, 2 runs (124 to 246 atoms): 78 to 249 s each on 16 vCPUs (Intel Xeon)."]}